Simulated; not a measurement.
{"formula": "Sr4Ag3In", "space_group": "Pmm2", "property": "plasma frequency and Fermi velocity", "method": {"name": "r²SCAN", "program": "The DFT code and BoltzTraP2 26.3.1", "known_error": "In our tests on 28 metals, its plasma frequencies missed the measured ones by 13% in the median and were mostly too high, most of all in the magnets Fe and FeSn, at 1.7 and 2.6 times the measured."}, "notes": ["BoltzTraP2 interpolated the bands from 378 irreducible k-points. The sums over the Fermi surface are at 300 K, without spin–orbit coupling. The plasma frequency is Drude's, unscreened. All electrons are taken to have one mean free path λ, which isn't calculated. Correlations that make electrons heavier are left out."], "structure": {"cell": {"a": 4.445, "b": 4.897, "c": 12.04}, "sites": [["Sr", "1a", 0, 0, 0], ["Sr", "1b", 0, 0.5, 0.2896], ["Sr", "1c", 0.5, 0, 0.5036], ["Sr", "1d", 0.5, 0.5, 0.7796], ["Ag", "1a", 0, 0, 0.707], ["Ag", "1b", 0, 0.5, 0.5759], ["Ag", "1c", 0.5, 0, 0.2102], ["In", "1d", 0.5, 0.5, 0.0744]], "relaxed_in": "r²SCAN", "starting_structure": "a calculated one from the Alexandria database"}, "values": {"plasma_frequency_eV": 3.06, "rms_fermi_velocity_1e5_m_per_s": 4.06, "resistivity_times_mean_free_path_1e-16_ohm_m2": 24.4, "lowest_plasma_frequency_eV": 2.46, "highest_plasma_frequency_eV": 3.53, "resistivity_times_mean_free_path_along_best_axis_1e-16_ohm_m2": 19.5, "resistivity_times_mean_free_path_along_worst_axis_1e-16_ohm_m2": 36.7}, "ground_state": {"method": "r²SCAN", "program": "dft", "energy_above_hull_meV_per_atom": 27, "magnetic_order": "none"}, "notes_on_the_results": {"notes": ["The plasma frequency is 3.53 eV along b, 3.09 along a and 2.46 along c, with a root mean square of 3.06. On their own k-mesh, these sums have 0.71 states per eV and atom at the Fermi level.", "The resistivity times λ is 19.5 × 10⁻¹⁶ Ω m² along b, 22.4 along a and 36.7 along c, with a harmonic mean of 24.4."]}, "run_times": {"this_property": ["r²SCAN single point with band energies (8 atoms, 160 k-points, bands at 64 k-points): 38 s on 4 vCPUs (AMD EPYC).", "r²SCAN single point with band energies, 4 runs (8 atoms, 160 k-points): from 19 s (bands at 150 k-points) to 36 s (bands at 320 k-points) on 16 vCPUs (AMD EPYC), summing to 1.7 min.", "BoltzTraP2, band interpolation and Boltzmann transport, 3 runs (8 atoms, 7 bands): from 3 s (64 irreducible k-points) to 4 s (378 irreducible k-points) on 4 vCPUs (Intel Xeon), summing to 10 s.", "Together these used 31 vCPU-minutes."]}}